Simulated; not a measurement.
{"formula": "C12H10Br2Se2", "space_group": "P2_1", "property": "spin–orbit splittings at the band edges", "method": {"name": "r²SCAN with spin–orbit coupling", "program": "dft", "known_error": "In our tests on 11 semiconductors with no atom heavier than tellurium, r²SCAN's split-off energies were typically 5% under the measured ones (in Carrier and Wei, arXiv:cond-mat/0403409), while its gaps are usually too narrow, and its spin splittings have had only one test against measurement (Sakano et al., arXiv:1205.3005)."}, "notes": ["The bands, and so the gap, were made self-consistent with spin–orbit coupling, with no atom moved.", "Coordinates of k are in the reciprocal axes of the conventional cell."], "caution": "The crystal's structure or ground state is in some doubt; see the notes after the results.", "values": {"r²SCAN_gap_without_the_coupling_eV": 1.67, "r²SCAN_gap_with_the_coupling_eV": 1.66, "valence_top_at": "near k = (0.37, 0.15, −0.17)", "conduction_bottom_at": "near k = (0.5, 0, −0.33)", "valence_spin_splitting_meV": 25, "conduction_spin_splitting_meV": 1}, "structure": {"cell": {"a": 6.015, "b": 7.017, "c": 15.479, "beta": 91.19}, "sites": [["C", "2a", 0.0089, -0.0019, 0.4336], ["C", "2a", 0.0688, 0, 0.5208], ["C", "2a", 0.0892, 0.2782, 0.0074], ["C", "2a", 0.0926, 0.2674, 0.9177], ["C", "2a", 0.1611, 0.0611, 0.3735], ["C", "2a", 0.2593, 0.3717, 0.0525], ["C", "2a", 0.2785, 0.0642, 0.5467], ["C", "2a", 0.2645, 0.3555, 0.8737], ["C", "2a", 0.3693, 0.1316, 0.3988], ["C", "2a", 0.427, 0.1322, 0.4863], ["C", "2a", 0.4311, 0.4579, 0.0081], ["C", "2a", 0.4328, 0.4525, 0.9184], ["H", "2a", 0.0369, 0.6909, 0.1174], ["H", "2a", 0.0464, 0.712, 0.9584], ["H", "2a", 0.0478, 0.4506, 0.4316], ["H", "2a", 0.1542, 0.4477, 0.5865], ["H", "2a", 0.2581, 0.3794, 0.1224], ["H", "2a", 0.3266, 0.0613, 0.6145], ["H", "2a", 0.4113, 0.6853, 0.4927], ["H", "2a", 0.4356, 0.0221, 0.1163], ["H", "2a", 0.4843, 0.1832, 0.351], ["H", "2a", 0.4367, 0.0311, 0.9567], ["Se", "2a", 0.094, 0.0469, 0.252], ["Se", "2a", 0.2702, 0.3417, 0.7493], ["Br", "2a", 0.1151, 0.8429, 0.7588], ["Br", "2a", 0.3437, 0.6764, 0.2565]], "relaxed_in": "r²SCAN+rVV10", "starting_structure": "a measured one from the Crystallography Open Database"}, "ground_state": {"method": "r²SCAN+rVV10", "program": "dft", "energy_above_hull_meV_per_atom": 154, "magnetic_order": "none"}, "notes_on_the_results": {"notes": ["Without the coupling, neither edge is a threefold level that lies clear of the other bands, so no split-off energy is given.", "Spins at the valence edge: the band's two branches lie 25 meV apart. The edge lies 0.198 Å⁻¹ from the zone-boundary point k = (0.5, 0, 0), where time reversal makes them meet, and 37 meV higher than the band there. That is more than the splitting, so the edge has been moved by something else, and no linear coefficient describes it. Close to that point the band's branches part by 2αk, with α of 0.09 eV Å roughly along [1 0 0], 0.05 roughly along [1 0 3], and next to nothing at right angles to both, which doesn't count as the edge's.", "Spins at the conduction edge: the band's two branches lie within 1 meV of each other. The edge lies 0.068 Å⁻¹ from the zone-boundary point k = (0.5, 0, −0.5), where time reversal makes them meet, and 1.1 meV lower than the band there. That is more than the splitting, so the edge has been moved by something else, and no linear coefficient describes it. Close to that point the band's branches part by 2αk, with α of 0.06 eV Å roughly along [1 0 0] and next to nothing across it, which doesn't count as the edge's.", "The remaining notes are on the crystal's structure and ground state.", "In our tests on crystals of molecules, so narrow a gap in r²SCAN+rVV10 was typically 25 to 40% narrower than HSE06's, which may itself be too narrow."]}, "run_times": {"this_property": ["r²SCAN single point, 2 runs (52 atoms): 14 s (18 k-points) and 25 s (60 k-points) on 16 vCPUs (Intel Xeon).", "r²SCAN single point with band energies, 3 runs (52 atoms, 18 k-points): from 20 s (bands at 15 k-points) to 59 s (bands at 43 k-points) on 16 vCPUs (Intel Xeon), summing to 2.1 min.", "r²SCAN+SOC single point with band energies (52 atoms, 18 k-points, with a search for the band edges over many further k-points): 4.0 min on 16 vCPUs (Intel Xeon).", "Together these used 1.8 vCPU-hours."]}}